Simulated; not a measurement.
{"formula": "La3Mg3Pd2Au", "space_group": "P-62m", "property": "Bader charges", "method": {"name": "r²SCAN, with Bader's analysis of the density", "program": "our DFT code", "known_error": "In our tests on over 100 crystals, our DFT code's and VASP's mean charges of an element differed by 0.01 e in the median, and by about 0.3 e at most, in perchlorates, where our DFT code's match a calculation with all the electrons."}, "notes": ["A Bader charge is not an oxidation state: in a salt it's usually smaller, and in an alloy it also counts how the atoms share the space.", "Our own script averages the atoms' charges, and gives any maximum of the density on a bond between two like atoms of a non-metal or metalloid to those atoms.", "Electrons between the atoms, as in an electride, count as an atom's unless the density has a maximum there.", "The values leave out spin–orbit coupling."], "structure": {"cell": {"a": 7.774, "c": 4.197}, "sites": [["La", "3f", 0.4191, 0, 0], ["Mg", "3g", 0.7632, 0, 0.5], ["Pd", "2d", "1/3", "2/3", 0.5], ["Au", "1a", 0, 0, 0]], "relaxed_in": "r²SCAN", "starting_structure": "a calculated one from the Open Quantum Materials Database"}, "values": {"mean_charges_e": {"La": 1.3, "Mg": 1.25, "Pd": -2.23, "Au": -3.17}, "mean_basin_volumes_Å3": {"La": 24.8, "Mg": 9.5, "Pd": 35.9, "Au": 45.0}}, "ground_state": {"method": "r²SCAN", "program": "our DFT code", "energy_above_hull_meV_per_atom": 0, "magnetic_order": "none"}, "run_times": {"this_property": ["Our DFT code, r²SCAN single point with Bader charges (9 atoms, 588 k-points): 49 s on 4 vCPUs (AMD EPYC)."]}}